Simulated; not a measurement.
{"formula": "Pd2SnSi", "space_group": "Pmc2_1", "property": "relaxed structure and formation energy", "method": {"name": "r²SCAN", "program": "dft", "known_error": "On alloys and other crystals with few anions or none in our tests, it missed measured formation enthalpies by 0.05 eV per atom and volumes by 1.5% on average. Its competing phases and elements may have used any of our builds. Put on one zero, their energies agreed within 0.13 meV per atom in nine of ten, but about one magnetic run in fifty ended in another state."}, "notes": ["A learned potential took the relaxation's first steps, and DFT finished it. No distortion of lower symmetry was looked for, except any that an order of spins or orbitals brings, so the crystal may be unstable against one.", "The values with spin–orbit coupling rest on a further run, with no atom moved. All the others leave it out.", "The hull is built from a list of measured and predicted phases of these elements, in the same method. Most of those were relaxed by a learned potential and then loosely by DFT, which in a few left the potential's cell as it was.", "In our tests the cohesive energies of 22 transition metals missed by 0.4 eV per atom on average, and a compound carries its elements' errors in proportion.", "The states at the Fermi level are averaged over about 0.1 eV.", "A label such as Pd1 counts that element's sites, in the structure's order.", "The formation energy is relative to fcc Pd (ferromagnetic in r²SCAN, unlike the real metal; the moments lower that metal by about 10 meV per Pd atom), grey Sn and diamond Si.", "Our list of phases has no other structure of this formula, so none was compared.", "r²SCAN puts grey tin, the reference for Sn, about 0.1 eV per atom too far below white tin, the metal (against the real difference in Mehl et al., arXiv:2010.07168). So a metal's formation energy can be about 0.1 eV too high for each Sn atom, as our fit to measured intermetallics also finds, with a wide scatter. That changes its energy above the hull only where elemental Sn is a competing phase."], "structure": {"cell": {"a": 3.669, "b": 6.487, "c": 5.821}, "sites": [["Pd", "2a", 0, 0.0459, 0], ["Pd", "2b", 0.5, 0.4088, 0.0144], ["Sn", "2a", 0, 0.3362, 0.6753], ["Si", "2b", 0.5, 0.1486, 0.3005]], "relaxed_in": "r²SCAN", "before_relaxation": {"source": "a calculated one from the Open Quantum Materials Database", "space_group": "Pmc2_1", "cell": {"a": 3.694, "b": 6.491, "c": 5.871}, "sites": [["Pd", "2a", 0, 0.0472, 0], ["Pd", "2b", 0.5, 0.4079, 0.0112], ["Sn", "2a", 0, 0.3369, 0.6726], ["Si", "2b", 0.5, 0.1478, 0.299]]}}, "values": {"formation_energy_eV_per_atom": -0.428, "energy_above_hull_meV_per_atom": 84, "cohesive_energy_eV_per_atom": 4.46, "band_gap_eV": 0.0, "states_at_fermi_level_per_eV_per_atom": 0.26, "unenhanced_sommerfeld_coefficient_mJ_per_K2_per_mol_of_atoms": 0.62, "density_g_per_cm3": 8.62, "volume_Å3_per_atom": 17.32, "magnetic_order": "none", "formation_energy_with_spin_orbit_eV_per_atom": -0.424, "band_gap_with_spin_orbit_eV": 0.0, "states_at_fermi_level_with_spin_orbit_per_eV_per_atom": 0.26, "dimensions_of_bonding": 3, "is_polar": true, "nearest_neighbours_Å": {"Pd–Si": 2.37, "Pd–Sn": 2.64}, "neighbours": {"Pd1": "4 Si (2 at 2.51 and 2 at 2.62 Å), 2 Sn at 2.67 and 2.68 Å and 4 Pd (2 at 2.97 and 2 at 2.99 Å)", "Pd2": "1 Si at 2.37 Å, 4 Sn (2 at 2.64 and 2 at 2.74 Å) and 2 Pd at 2.99 Å", "Sn": "6 Pd at 2.64 to 2.74 Å and 2 Si at 3.10 Å", "Si": "5 Pd (1 at 2.37, 2 at 2.51 and 2 at 2.62 Å) and 2 Sn at 3.10 Å"}, "shortest_distances_of_other_pairs_Å": {"Si–Si": 3.49, "Sn–Sn": 3.6}, "lowest_mixture_of_other_formulas": [{"formula": "Pd2Si", "space_group": "P-62m", "share_of_atoms": 0.75, "formation_energy_eV_per_atom": -0.683, "structure_is_from": "the Materials Project"}, {"formula": "Sn", "share_of_atoms": 0.25}], "energy_above_that_mixture_meV_per_atom": 84}, "notes_on_the_results": {"notes": ["No lower state came from starting with parallel spins."]}, "run_times": {"relaxation_and_ground_state": ["The learned potential PET-MAD, first guess at the structure, which DFT may not use (8 atoms): 8 s on 4 vCPUs (AMD EPYC).", "r²SCAN single point, 5 runs (8 atoms): from 16 s (224 k-points, spin-polarised, light settings) to 36 s (616 k-points) on 4 vCPUs (Intel Xeon), summing to 1.8 min.", "r²SCAN relaxation, 2 runs (8 atoms): 8 s (280 k-points, 7 steps) and 27 s (616 k-points, 6 steps) on 16 vCPUs.", "r²SCAN single point with band energies (8 atoms, 320 k-points, bands at 282 k-points): 16 s on 16 vCPUs (Intel Xeon).", "r²SCAN single point with density of states (8 atoms, 160 k-points, 1,280-point k-mesh for the density of states): 11 s on 16 vCPUs (Intel Xeon).", "r²SCAN+SOC single point with density of states (8 atoms, 160 k-points, 1,280-point k-mesh for the density of states): 44 s on 16 vCPUs (Intel Xeon).", "Together these used 36 vCPU-minutes."]}}